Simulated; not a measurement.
{"formula": "Y2PdN2", "space_group": "I4/mmm", "property": "electric field gradients and quadrupole couplings", "method": {"name": "r²SCAN", "program": "dft", "known_error": "These runs use's own PAW data, which differ from the ground state's."}, "notes": ["The gradients are for atoms at rest. Vzz is the tensor's principal value of largest size. A coupling is the size of eQVzz/h, for the isotope's tabulated quadrupole moment Q (Stone, IAEA, INDC(NDS)-0833, 2021)."], "caution": "Some of these results are doubtful; see the notes after them.", "structure": {"cell": {"a": 3.432, "c": 12.804}, "sites": [["Y", "4e", 0, 0, 0.3445], ["Pd", "2a", 0, 0, 0], ["N", "4e", 0, 0, 0.1649]], "relaxed_in": "r²SCAN", "starting_structure": "a calculated one from the Alexandria database"}, "values": {"sites": {"Y": {"Vzz_1e21_V_per_m2": 8.35, "asymmetry": 0.0}, "Pd": {"Vzz_1e21_V_per_m2": null}, "N": {"Vzz_1e21_V_per_m2": 3.55, "asymmetry": 0.0, "Vzz_axis": "along c (along its bonds to Pd and Y)", "isotope": "14N", "quadrupole_coupling_size_MHz": 1.76, "highest_NQR_line_MHz": 1.32}}}, "ground_state": {"method": "r²SCAN", "program": "dft", "energy_above_hull_meV_per_atom": 8, "magnetic_order": "none"}, "notes_on_the_results": {"notes": ["In 10²¹ V/m², Vzz comes out as −16.6 (asymmetry 0.00) at Pd. That isn't given as a value, since it's what is left of large parts that cancel, on which our codes have disagreed.", "By Löwdin's projections in the DFT code, N's p orbital along the axis of Vzz holds 1.33 electrons, and the two across it 1.47 each on average. These counts move charge from anions to cations, so they compare only between sites with like neighbours, and to about 0.03 electron. In our tests an imbalance of under 0.2 electron followed the gradient poorly.", "At Y, a coarser mesh of k-points may change the gradient by up to a quarter, or by 0.04 × 10²¹ V/m² where it is small.", "The remaining notes are on the crystal's structure and ground state.", "The ground state's bands, in r²SCAN, touch or overlap only slightly, and that functional can close a real gap."]}, "run_times": {"this_property": ["r²SCAN single point with electric field gradients (5 atoms, 6,561 k-points): 67 s on 4 vCPUs (Intel Xeon).", "r²SCAN single point with electric field gradients on a coarser k-mesh as a check (5 atoms, 2,700 k-points): 16 s on 4 vCPUs (Intel Xeon).", "r²SCAN single point (5 atoms, 1,125 k-points): 8 s on 4 vCPUs (AMD EPYC).", "Together these used 6.1 vCPU-minutes."]}}